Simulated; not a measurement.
{"material": "amorphous Sb₅₈Se₂₉Te₁₃", "family": "selector and phase-change alloys", "design": {"base": "Sb", "second": "Se", "second_percent": 29, "third": "Te", "third_percent": 13, "fourth": null, "fourth_percent": 0}, "nominal_atomic_percent": {"Sb": 58.0, "Se": 29.0, "Te": 13.0}, "method": "One cell of this glass, which learned potentials quenched from the melt and DFT then relaxed. One cell's values scatter about the glass's. The melts were cooled under a load, which was chosen to bring six trial glasses near their measured densities. So fast a quench leaves more disorder than a real glass has, and the composition may really crystallise or unmix. VASP then calculated the cells in r²SCAN+rVV10 at one k-point, without spin. A cell counts as relaxed if no force is over 0.15 eV/Å. A learned potential proposes how the ions follow a strain or a field, and directions in which it slides are pinned. That can leave one cell's modulus a fifth too high. The moduli are Voigt's averages, an upper bound. Neighbours are counted within 0.4 Å of the sum of their covalent radii but not across four-membered rings, and their means are over the atoms. The mean bond length averages each kind of bond's median. The formation energy is from the elements' crystals and molecules, whose runs had their own cutoff and k-meshes, with no correction. The electrons' responses are plain r²SCAN's. The spectrum is of independent electrons on a finer mesh, with the empty bands raised by HSE06's shift. Tauc's line is fitted where α is 100,000 to 400,000 per cm. The index is at 1550 nm, from that spectrum alone. The index leaves out the defects' absorption, below the Tauc gap or under 0.25 eV in r²SCAN. A nearly gapless cell's index can be a fifth from the others'.", "check_against_measurements": {"summary": "Against measurements on chalcogenide films and glasses, this method's mean error, and its root-mean-square error in a change, were: density 3% low and 4% (32 cases, and 1 with no value); Young's modulus 14% low and 20% (32 cases); index 7% high and 11% (18 cases); dielectric constant κ 4% high and 24% (8 cases, and 2 with no value); Tauc gap 22% low and 29% (27 cases). Over amorphous materials of all sorts, they were 1% high and 2% for 50 bond lengths, and 1% high and 13% for 53 coordination numbers. Between like materials the Tauc gap did no better than predicting no change. There were too few cases to judge dielectric constant κ. No formation energy or thermal conductivity was compared.", "properties": {"density": {"bar": "met", "least_change_taken_as_resolved": "10%"}, "Young's modulus": {"bar": "missed, with an error in a change of 20%, against a bar of 13% and 44% for predicting no change", "least_change_taken_as_resolved": "22%"}, "refractive index": {"bar": "missed, with an error in a change of 11%, against a bar of 3.5% and 22% for predicting no change", "least_change_taken_as_resolved": "13%"}, "mean bond length": {"bar": "missed, with an error in a change of 2.7% among films, against a bar of 2% and 22% for predicting no change", "least_change_taken_as_resolved": "4%"}, "mean coordination number": {"bar": "missed, with an error in a change of 13% (15% among films), against a bar of 10% and 69% for predicting no change", "least_change_taken_as_resolved": "17%"}}, "failed": {"Tauc gap, between like materials": "an error in a change of 29%, against a bar of 9% and 24% for predicting no change"}}, "atoms_in_the_cell": {"Sb": 58, "Se": 29, "Te": 13}, "density_g_per_cm3": 5.844, "youngs_modulus_gpa": 23.732, "mean_coordination": 2.84, "mean_bond_length_angstrom": 2.804, "formation_energy_ev_per_atom": -0.037, "bulk_modulus_gpa": 22.918, "shear_modulus_gpa": 8.939, "failures": [], "structure_from_the_learned_potential": {"cubic_cell_side_angstrom": 14.419, "positions_angstrom": {"Sb": [[13.031, 3.078, 13.297], [11.36, 10.36, 14.069], [5.244, 12.554, 12.153], [4.745, 0.563, 8.249], [10.208, 8.607, 1.658], [6.023, 9.354, 9.36], [8.571, 7.037, 14.285], [10.682, 1.918, 11.038], [10.289, 5.043, 3.486], [9.307, 10.535, 9.531], [11.511, 0.088, 7.176], [10.679, 5.225, 13.35], [7.62, 13.074, 10.559], [3.312, 4.712, 3.869], [13.465, 8.598, 13.091], [5.961, 5.921, 4.667], [0.84, 12.781, 9.302], [12.521, 12.234, 5.695], [4.764, 2.355, 12.735], [12.719, 5.89, 6.971], [9.377, 2.766, 5.101], [0.403, 10.173, 0.993], [8.603, 0.205, 6.988], [12.258, 14.132, 1.238], [4.198, 7.258, 8.546], [7.999, 4.882, 1.732], [9.202, 2.52, 0.492], [8.17, 1.319, 9.609], [9.656, 9.077, 12.074], [5.106, 5.989, 11.171], [8.878, 12.292, 0.477], [8.237, 1.148, 2.85], [2.072, 4.956, 7.831], [6.35, 9.204, 0.3], [0.048, 6.486, 9.225], [4.487, 8.121, 5.832], [8.63, 6.659, 7.923], [4.65, 10.777, 3.572], [2.3, 9.222, 9.518], [1.623, 12.73, 1.823], [6.21, 13.674, 0.272], [13.24, 10.922, 8.265], [11.212, 8.871, 5.521], [0.491, 3.686, 2.702], [6.544, 12.742, 7.892], [2.459, 7.532, 13.473], [4.101, 0.411, 2.452], [0.313, 5.09, 0.183], [14.147, 3.892, 10.431], [12.46, 12.545, 11.997], [4.004, 5.797, 0.824], [3.173, 13.47, 6.207], [13.163, 6.086, 3.606], [2.104, 1.102, 4.492], [14.32, 3.539, 6.42], [0.121, 8.594, 4.269], [6.023, 1.859, 6.028], [0.901, 1.191, 12.807]], "Se": [[3.48, 2.907, 5.841], [14.105, 13.898, 3.131], [5.251, 7.524, 2.287], [12.732, 6.622, 1.053], [7.157, 1.369, 13.276], [1.77, 8.375, 2.243], [4.537, 11.199, 0.98], [3.978, 11.178, 8.946], [1.937, 6.482, 5.348], [2.458, 5.572, 11.78], [8.189, 10.364, 2.216], [11.058, 12.429, 9.589], [10.164, 13.568, 2.74], [11.747, 1.719, 5.077], [0.906, 9.415, 7.342], [10.105, 11.166, 5.539], [0.699, 14.021, 7.055], [13.563, 14.412, 10.473], [0.274, 13.28, 13.72], [14.062, 10.354, 11.263], [10.499, 0.108, 12.941], [3.665, 0.121, 11.669], [5.91, 5.058, 13.634], [9.134, 3.926, 11.7], [7.658, 10.743, 12.88], [2.206, 11.465, 4.182], [12.999, 10.24, 2.793], [13.224, 2.416, 8.488], [7.811, 7.076, 10.392]], "Te": [[8.921, 7.219, 4.733], [2.286, 2.859, 9.9], [11.748, 6.889, 11.346], [11.03, 8.46, 8.337], [12.077, 2.576, 1.676], [4.607, 8.91, 12.291], [5.907, 13.241, 4.283], [2.256, 2.259, 0.701], [7.009, 9.464, 6.665], [6.441, 4.492, 7.183], [10.539, 4.517, 8.111], [5.586, 3.294, 10.162], [5.621, 2.805, 2.511]]}}, "structure_relaxed_by_dft": {"cubic_cell_side_angstrom": 14.626, "positions_angstrom": {"Sb": [[13.275, 3.088, 13.42], [11.535, 10.427, 14.223], [5.422, 12.763, 12.383], [4.858, 0.613, 8.335], [10.386, 8.728, 1.614], [6.12, 9.591, 9.344], [8.746, 7.105, 14.425], [10.857, 1.947, 11.306], [10.474, 5.254, 3.559], [9.434, 10.787, 9.649], [11.615, 0.187, 7.262], [10.943, 5.349, 13.562], [7.875, 13.304, 10.875], [3.191, 4.801, 3.984], [13.656, 8.677, 13.231], [5.834, 6.002, 4.725], [0.836, 12.835, 9.382], [12.583, 12.497, 5.777], [4.873, 2.392, 12.906], [12.896, 5.982, 7.103], [9.483, 2.983, 5.156], [0.456, 10.271, 0.992], [8.695, 0.354, 7.231], [12.436, 14.312, 1.175], [4.278, 7.426, 8.667], [8.219, 4.985, 1.704], [9.336, 2.549, 0.552], [8.333, 1.314, 9.921], [9.759, 9.198, 12.169], [5.191, 6.094, 11.354], [9.113, 12.462, 0.394], [8.332, 1.274, 2.959], [2.046, 4.983, 7.935], [6.472, 9.304, 0.331], [0.088, 6.631, 9.314], [4.437, 8.281, 5.91], [8.711, 6.719, 8.104], [4.632, 10.975, 3.612], [2.328, 9.386, 9.66], [1.627, 12.901, 1.708], [6.433, 13.868, 0.289], [13.408, 11.048, 8.284], [11.192, 9.072, 5.583], [0.437, 3.359, 2.56], [6.759, 13.026, 8.167], [2.528, 7.583, 13.772], [4.283, 0.36, 2.502], [0.364, 5.018, 0.244], [14.373, 4.086, 10.669], [12.642, 12.669, 12.099], [4.07, 5.773, 0.807], [3.322, 13.628, 6.374], [13.515, 6.103, 3.665], [2.262, 0.949, 4.543], [14.444, 3.553, 6.66], [14.525, 8.812, 4.337], [6.102, 1.992, 6.137], [0.951, 1.102, 12.889]], "Se": [[3.483, 2.897, 5.86], [14.32, 14.071, 3.049], [5.215, 7.533, 2.302], [13.042, 6.645, 1.119], [7.252, 1.388, 13.498], [1.736, 8.556, 2.482], [4.694, 11.36, 1.02], [4.063, 11.321, 9.158], [1.744, 6.442, 5.468], [2.509, 5.704, 11.958], [8.415, 10.543, 2.149], [11.265, 12.615, 9.638], [10.327, 13.673, 2.601], [11.723, 1.649, 5.037], [1.007, 9.606, 7.425], [10.16, 11.422, 5.72], [0.969, 14.445, 7.383], [13.857, 14.494, 10.616], [0.314, 13.385, 13.828], [14.146, 10.426, 11.361], [10.668, 0.02, 13.067], [3.75, 0.102, 11.958], [6.019, 5.173, 13.789], [9.341, 3.979, 12.003], [7.712, 10.754, 13.031], [2.216, 11.772, 4.148], [13.189, 10.46, 2.746], [13.369, 2.548, 8.776], [7.886, 7.154, 10.564]], "Te": [[8.955, 7.377, 4.788], [2.275, 2.975, 10.143], [11.919, 6.975, 11.474], [11.061, 8.612, 8.394], [12.163, 2.543, 1.622], [4.65, 8.968, 12.564], [5.993, 13.4, 4.339], [2.342, 2.257, 0.631], [6.9, 9.626, 6.585], [6.408, 4.646, 7.33], [10.674, 4.607, 8.2], [5.73, 3.421, 10.366], [5.788, 2.774, 2.556]]}}, "run_times": ["melt and quench on a learned NEP in LAMMPS, and an anneal on PET-MAD-S 1.6, 6 runs (100 atoms): 658 to 1,168 s each on 4 vCPUs (AMD EPYC, Intel Xeon).", "r²SCAN+rVV10 relaxation in VASP, 6 runs (100 atoms): 590 to 2,061 s each on 16 vCPUs (AMD EPYC, Intel Xeon).", "r²SCAN response to a field in VASP, with no result: 78 s on 16 vCPUs (Intel Xeon).", "r²SCAN+rVV10 elastic constants in VASP, 6 runs (100 atoms): 988 to 1,700 s each on 16 vCPUs (AMD EPYC, Intel Xeon).", "HSE06 levels in VASP, 4 runs (100 atoms): 143 to 325 s each on 16 vCPUs (AMD EPYC, Intel Xeon).", "r²SCAN optical spectrum in VASP, 4 runs (100 atoms): 562 to 771 s each on 16 vCPUs (AMD EPYC, Intel Xeon).", "r²SCAN response to a field in VASP, 3 runs (100 atoms): 2,690 to 4,332 s each on 16 vCPUs (AMD EPYC, Intel Xeon).", "r²SCAN+rVV10 force constants in VASP, 3 runs (100 atoms): 600 to 762 s each on 16 vCPUs (AMD EPYC, Intel Xeon)."]}